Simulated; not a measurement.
{"formula": "MgMn5O8", "space_group": "I-4m2", "property": "electric field gradients and quadrupole couplings", "method": {"name": "r²SCAN+U (U = 1.7 eV on Mn)", "program": "dft", "known_error": "In our tests on 74 crystals, none a known magnet or with a U, 83 quadrupole couplings lay typically 10% from the measured ones, but small ones can be far off, and in four salts with nearly degenerate d orbitals Fe's Mössbauer splittings were mostly 1.6 to 3 times too large."}, "notes": ["The gradients are for atoms at rest. Vzz is the tensor's principal value of largest size. A coupling is the size of eQVzz/h, for the isotope's tabulated quadrupole moment Q (Stone, IAEA, INDC(NDS)-0833, 2021). A site's number counts its element's sites in the structure's order.", "The remaining notes are on the crystal's structure and ground state.", "In our tests on oxides, the gap in r²SCAN with a U missed measured ones by 0.5 eV on average, and was about as often too wide as too narrow.", "r²SCAN+U can choose the wrong magnetic order, or give one to a crystal that really has none."], "caution": "Some of these results are doubtful; see the notes after them.", "structure": {"cell": {"a": 5.754, "c": 9.415}, "sites": [["Mg", "2a", 0, 0, 0], ["Mn", "2c", 0, 0.5, 0.25], ["Mn", "8i", 0.2512, 0, 0.3757], ["O", "8i", 0.2221, 0, 0.6172], ["O", "8i", 0.2741, 0, 0.129]], "relaxed_in": "r²SCAN+U (U = 1.7 eV on Mn)", "starting_structure": "a calculated one from the Materials Project"}, "values": {"sites": {"Mg": {"Vzz_1e21_V_per_m2": -0.56, "asymmetry": 0.23, "isotope": "25Mg", "quadrupole_coupling_size_MHz": 2.68, "highest_NQR_line_MHz": 0.796}, "Mn1": {"Vzz_1e21_V_per_m2": -1.7, "asymmetry": 0.18, "Vzz_axis": "at 49° to its shortest bond (to O)", "isotope": "55Mn", "quadrupole_coupling_size_MHz": 13.5, "highest_NQR_line_MHz": 4.04}, "Mn2": {"Vzz_1e21_V_per_m2": 1.84, "asymmetry": 0.93, "Vzz_axis": "at 46° to its shortest bond (to O)", "isotope": "55Mn", "quadrupole_coupling_size_MHz": 14.7, "highest_NQR_line_MHz": 3.93}, "O1": {"Vzz_1e21_V_per_m2": -2.91, "asymmetry": 0.35, "isotope": "17O", "quadrupole_coupling_size_MHz": 1.8, "highest_NQR_line_MHz": 0.528}, "O2": {"Vzz_1e21_V_per_m2": -2.8, "asymmetry": 0.58, "isotope": "17O", "quadrupole_coupling_size_MHz": 1.73, "highest_NQR_line_MHz": 0.491}}}, "ground_state": {"method": "r²SCAN+U", "program": "dft", "energy_above_hull_meV_per_atom": 2, "magnetic_order": "ferrimagnetic", "kind_of_order_is_decided_in_this_method": false}, "notes_on_the_results": {"notes": ["By Löwdin's projections, Mn1's d orbitals hold 5.23 electrons, and dxy + dx²−y² − (dxz + dyz)/2 − dz² is 0.00, with z along the axis of Vzz; Mn2's d orbitals hold 5.06 electrons, and dxy + dx²−y² − (dxz + dyz)/2 − dz² is +0.21, with z along the axis of Vzz. These counts move charge from anions to cations, so they compare only between sites with like neighbours, and to about 0.03 electron. A positive imbalance makes Vzz more positive, but uneven p orbitals, which aren't counted, often outweigh it.", "The gradients are those of the magnetic state, whose order, uneven filling of the orbitals or slight distortion can give a site a gradient or an asymmetry that the structure's symmetry forbids. Where it makes a site's atoms differ, the largest is given. Vzz runs from −1.83 to +1.84 at Mn2 and from −2.91 to −2.80 at O1. An NQR line leaves out the hyperfine field of that order, which would split it.", "Where the asymmetry is near 1, Vzz's sign and axis say little.", "The remaining notes are on the crystal's structure and ground state.", "The magnetic order is undecided, since most of the net moment is that of Mn spins, alone or in chains or layers, on which the other spins' couplings largely cancel, and no order was obtained that differs only in that these alternate.", "In its magnetic order, a distortion strains the crystal by up to 0.4% and shifts atoms by up to 0.01 Å, which is averaged out in the structure that is given.", "The electrons with a U may settle in several states, and this is the lowest that a search found in this cell."]}, "run_times": {"this_property": ["r²SCAN+U single point with electric field gradients (14 atoms, 256 k-points, spin-polarised): 36 s on 16 vCPUs (AMD EPYC).", "r²SCAN+U single point (14 atoms, 256 k-points, spin-polarised): 48 s on 16 vCPUs (AMD EPYC).", "Together these used 22 vCPU-minutes."]}}